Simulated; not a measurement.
{"film": "amorphous Ga–Zn oxide (Ga:Zn = 2:1)", "defect": "an added water molecule", "series": "Water molecules in amorphous Ga–Zn oxide (Ga:Zn = 2:1), from site to site", "method": "Plane-wave PAW DFT in our DFT code, at the one k-point (¼, ¼, ¼) and at the film's own fixed lattice. r²SCAN found the structures, with the middle of a smooth cutoff at 330 eV in the searches and then at 540 eV. HSE06, DD-PBE0 and HISS are single points at those structures, at 510 eV. DD-PBE0 has 1/ε∞ = 0.313 of exact exchange, by the film's calculated ε∞, and HISS is a double range-separated hybrid. An even number of electrons was relaxed without spin, and then tested for a lower magnetic state in r²SCAN, but not in the hybrids. \"HSE06, relaxed\" is no single point, but has each structure converged again in HSE06. At each charge DFT relaxed starting structures about the site. Where a first round of those gave a form of the wanted sort, with an even number of electrons, a learned potential proposed more. The lowest form of that sort was taken, which needn't be the lowest in the cell. Where hops were searched, it then settled, step by step, into any lower minimum that it reaches with its charge kept, either over less than 0.2 eV or, if that minimum is no hop away, by a way no higher than its lowest hop. The film wasn't annealed about it. Only the neutral molecule was searched, whole or split into two hydroxyls. For those, each H in turn was also tried on every O within 6 Å of the chosen one, so they needn't be neighbours. The first starts lay within about 3.5 Å of the chosen O, and were followed wherever they relaxed to. No dispersion correction was added, which would lower a molecule's energy in the film. Its turning and rattling are treated as harmonic vibrations, which is crude in a wide void. A formation energy counts from the free molecule at rest. The edges are from a 2×2×2 mesh through Γ. Electrons that spread over more than a quarter of the atoms are the band's, and give no value. Atoms' charges and spins, lengths and harmonic wavenumbers are r²SCAN's, the last with all but the defect's own atoms held. A free energy adds the ideal gases, those atoms' modes and an O₂'s spin states, less the chosen O's three modes for each O of the film that those atoms include or replace, and no other change in the film's vibrations or edges. To see whether the glass itself had relaxed, each of r²SCAN's forms was undone and relaxed, which can miss a gain. A form one hop away wasn't, and may include one. It's the end of a hop that was recorded, and others may end lower. In, Ga and Zn count as bonded to O, F or N within 2.65, 2.35 and 2.5 Å, and to Cl within 0.35 more. Two anions are bonded within 2.1 Å, or 2.3 with Cl. A metal's count of O leaves out an added O₂. Its bond to O is broken or made if it passes that length by 0.15 Å on both sides. Coordinates are in Å from the middle of the defect's anions, or from the O that has most of a lone hole, as are a form's distances to the chosen site and to other forms. The film's change leaves out any atom that is added or taken out, with its bonds.", "film's_making": "The film is modelled by 8 cubic, periodic and stoichiometric cells of 168 atoms, with no surface and no hydrogen of their own. A learned potential cooled each from a melt, at 10 K/ps from 1,900 to 700 K, at no pressure. r²SCAN relaxed the cells to zero pressure, though a cube keeps a shear stress of about 1 GPa, and aged them: it put a vacancy (neutral, and +2) or a proton at each O, or a hydride beside each metal atom, relaxed, undid that and relaxed again, and kept any form that was over 0.04 eV lower with no O–O or metal–metal bond. A wider search can still find lower ones. A sputtered or ALD film isn't made so, and its structure may differ.", "known_errors": "At 30 sites of ten such defects in three compositions, r²SCAN's search was repeated with up to twice the starts and other random shakes. Of their 55 forms, 51 kept their energy within 0.05 eV. The other four differed by 0.3 to 0.5 eV (20 to 35% of r²SCAN's mean gap), two each way, so a search can miss a lower form. In cells four times as large, relaxed again in r²SCAN at the lower cutoff and with no new search, 55 formation energies moved by 0.13 eV, and 39 levels by 0.12 (root mean squares; both about 9% of that gap). Those of charged added O, of two holes and of two trapped electrons moved by up to 0.5. At the same structures, 16 r²SCAN levels differed in VASP by 0.04 eV, and 47 formation energies by 0.08 (root mean squares; 3 and 6% of that gap).", "lab_check": "No energy or level of this defect in an amorphous film was compared with a measurement, so those and their trends with composition are unchecked. In crystals, the enthalpies of making Zn(OH)₂, GaOOH and In(OH)₃ from their metals' oxides and water vapour were compared with measured ones, at 298 K and with r²SCAN's harmonic modes. HSE06's were 20% off (0.14 eV for each H₂O; a root mean square), within our bar of 0.2 eV, DD-PBE0's 19%, HISS's 18% and r²SCAN's 6%. HSE06's changes between metals were off by 97% of the measured changes (0.2 eV), which misses our bar of 50%, mostly as it binds GaOOH's water too weakly. The other hybrids' were about as far off, and r²SCAN's by 25%.", "cell": {"atoms": "Ga48 Zn24 O96", "side_Å": 12.79, "film's_density_g/cm³": 5.08}, "site": "cell 5, site 141, an O that was chosen beside its cell's widest void", "cell's_gap_eV": {"r²SCAN": 2.04, "HSE06": 3.27, "DD-PBE0": 4.62, "HISS": 4.23, "HSE06, relaxed": 3.29}, "charges": [{"charge": "0", "starting_structures": "175", "it_is": "a whole molecule", "its_anions": [{"atom": "O", "its_metals_(and_how_many_O_each_has)": "Zn at 2.14 Å (5 O)", "Bader_charge_e": -1.27}], "hydrogen": [{"nearest_O_Å": 1.042, "next_O_Å": 1.48, "between_those_O_Å": 2.52, "nearest_O's_metals": "Zn at 2.14 Å (5 O)", "other_H_Å": 1.627, "Bader_charge_e": 0.64}, {"nearest_O_Å": 0.976, "next_O_Å": 2.13, "between_those_O_Å": 3.01, "nearest_O's_metals": "Zn at 2.14 Å (5 O)", "other_H_Å": 1.627, "Bader_charge_e": 0.62}], "from_the_chosen_site_Å": 3.94, "film's_change": {"furthest_move": "O by 0.18 Å"}, "its_own_atoms'_wavenumbers_cm⁻¹": [3558, 2289, 1620, 1244, 857, 695, 344, 282, 252], "formation_energy_eV": {"r²SCAN": -0.84, "HSE06": -0.46, "DD-PBE0": -0.48, "HISS": -0.51, "HSE06, relaxed": -0.46}, "to_add_for_a_free_energy_eV": {"against": "0.01 bar of H₂O", "100 °C": 0.85}, "lowest_form_of_the_other_sort": {"it_is": "two hydroxyls", "its_anions": [{"atom": "O", "its_metals_(and_how_many_O_each_has)": "Ga at 1.94 Å (4 O), Zn at 2.04 Å (4 O), Zn at 2.30 Å (5 O)", "Bader_charge_e": -1.27}, {"atom": "O", "its_metals_(and_how_many_O_each_has)": "Zn at 1.98 Å (4 O), Ga at 2.03 Å (5 O)", "Bader_charge_e": -1.27}], "hydrogen": [{"nearest_O_Å": 0.975, "next_O_Å": 1.83, "between_those_O_Å": 2.81, "nearest_O's_metals": "Zn at 1.98 Å (4 O), Ga at 2.03 Å (5 O)", "other_H_Å": 4.274, "Bader_charge_e": 0.6}, {"nearest_O_Å": 0.971, "next_O_Å": 2.44, "between_those_O_Å": 2.72, "nearest_O's_metals": "Ga at 1.94 Å (4 O), Zn at 2.04 Å (4 O), Zn at 2.30 Å (5 O)", "other_H_Å": 4.274, "Bader_charge_e": 0.6}], "from_the_chosen_site_Å": 2.61, "film's_change": {"furthest_move": "Zn by 1.77 Å", "move_over_0.5_Å": "1 Zn and 1 O", "bonds_broken": "2 Zn–O", "bonds_made": "1 Zn–O"}, "atoms_within_3.5_Å_xyz": "O -0.30 -1.44 -0.89; O 0.30 1.44 0.89; H -0.39 -1.68 0.05; Zn -1.61 0.11 -1.16; Zn 1.30 -0.07 1.69; Ga 1.61 -1.27 -1.15; O -0.48 -0.45 2.39; O -0.49 1.40 -2.00; O 1.98 -1.46 0.60; Ga -1.46 1.02 1.81; O -2.57 0.38 0.47; H 0.64 2.29 1.24; O 2.24 0.10 -2.22; Ga 0.84 0.95 -3.11; Zn -0.36 3.19 -1.25", "its_own_atoms'_wavenumbers_cm⁻¹": [3674, 3508, 988, 934, 830, 718, 482, 428, 353, 315, 270, 246], "formation_energy_eV": {"r²SCAN": -0.78, "HSE06": -0.47, "DD-PBE0": -0.53, "HISS": -0.64, "HSE06, relaxed": -0.47}, "to_add_for_a_free_energy_eV": {"against": "0.01 bar of H₂O", "100 °C": 0.85}}}], "two_hydroxyls_over_the_whole_molecule_eV": {"r²SCAN": 0.06, "HSE06": -0.01, "DD-PBE0": -0.05, "HISS": -0.13, "HSE06, relaxed": -0.01}, "repeats": [{"method": "r²SCAN in VASP 6.6.1, with its usual PAW potentials (In_d, Ga_d, Zn, O and H), at 600 eV and at the same k-point and structures. Where a filled level lies within 0.5 eV of the conduction edge, the lower of a singlet and a triplet is taken. A charged cell's PBEsol start warns of BRMIX, as it begins from neutral atoms. The gases, the alignment, the gap and the edge are VASP's own, the last two from a run at Γ alone.", "cell's_gap_eV": 2.0, "formation_energy_by_charge_eV": {"0": -0.92}}], "notes": ["In the form of the other sort, the film doesn't go back once the defect is undone, but in r²SCAN stays 0.41 eV over where it began."], "note_on_the_runs": "A run of rough relaxations has up to four, with the time of all and the steps of the longest.", "run_times": ["rough r²SCAN relaxations of a search, in our DFT code, 47 runs (168 to 171 atoms): 62 to 1,457 s each on 4 vCPUs (AMD EPYC, Intel Xeon).", "relaxations with a learned potential, and not DFT (171 atoms): 7 s on one shared H100.", "r²SCAN relaxation and single point, in our DFT code, 4 runs (168 to 171 atoms): 187 to 351 s each on 8 vCPUs (AMD EPYC, Intel Xeon).", "single points in HSE06, DD-PBE0, HISS, with the search for lower states, in our DFT code, 3 runs (168 to 171 atoms): 39 to 51 s each on one H100.", "HSE06 relaxation and single point, in our DFT code, 3 runs (168 to 171 atoms): 22 to 25 s each on one H100.", "r²SCAN force constants by finite differences, in our DFT code, 3 runs (168 to 171 atoms): 183 to 692 s each on 8 vCPUs (AMD EPYC).", "the molecule H₂O in each method, with its modes, in our DFT code (3 atoms): 268 s on 8 vCPUs (AMD EPYC).", "single points in r²SCAN, HSE06, DD-PBE0, HISS, with the search for lower states, in our DFT code (168 atoms): 124 s on one H100.", "single points in HSE06, with the search for lower states, in our DFT code (168 atoms): 37 s on one H100."]}